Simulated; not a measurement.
{"formula": "Mn3CrSe8", "space_group": "R-3m", "property": "magnetic ground state among collinear orders", "method": {"name": "r²SCAN+rVV10", "program": "dft", "known_error": "On metals of V to Ni other than oxides and halides in our tests, it told rightly whether a magnet has a net moment or is an antiferromagnet in 82 of 96, made strong magnets' net moments 14% too large on average, and gave moments to 13 of 22 that have no magnetic order. Its competing phases and elements may have used any of our builds. Put on one zero, their energies agreed within 0.13 meV per atom in nine of ten, but about one magnetic run in fifty ended in another state."}, "notes": ["The moments are spins alone, and a site's is that within a sphere whose radius is about 0.4 of its atom's shortest bond.", "A label such as Se1 counts that element's sites, in the structure's order.", "The polarisation is averaged over about 0.1 eV.", "Moments that are too large can reverse the polarisation's sign, as they do in iron.", "In our tests, without rVV10, r²SCAN made most magnetic metals' net moments too large, a few by over half. A weak moment can be several times too large, and even a large one may not be real.", "Without a U, r²SCAN+rVV10 can turn an insulating sulfide or selenide with moments into a metal, as r²SCAN did GaV₄S₈ in our tests, though most such metals had no gap in HSE06 either."], "caution": "Some of these results are doubtful; see the notes after them.", "values": {"magnetic_order": "ferromagnetic", "kind_of_order_is_decided_in_this_method": false, "net_moment_μB_per_formula_unit": 11.26, "magnetisation_T": 0.51, "site_moments_μB": {"Mn": 3.25, "Cr": 2.77, "Se1": -0.19, "Se2": -0.18}, "spin_polarisation_at_fermi_level_percent": 51, "list_of_orders": [{"order": "parallel spins", "energy_meV_per_magnetic_atom": 0}, {"order": "spins opposed in none of the Mn–Mn pairs at 3.53 Å, none of the Cr–Mn pairs at 3.53 Å and all of the Mn–Mn pairs at 6.28 Å", "energy_meV_per_magnetic_atom": 2.1}, {"order": "spins opposed in 1/3 of the Mn–Mn pairs at 3.53 Å, 1/3 of the Cr–Mn pairs at 3.53 Å and 1/6 of the Mn–Mn pairs at 6.28 Å", "energy_meV_per_magnetic_atom": 25}, {"order": "Cr opposed to Mn (spins opposed in none of the Mn–Mn pairs at 3.53 Å, all of the Cr–Mn pairs at 3.53 Å and none of the Mn–Mn pairs at 6.28 Å)", "energy_meV_per_magnetic_atom": 60}]}, "structure": {"cell": {"a": 7.055, "c": 17.827}, "sites": [["Mn", "9d", 0.5, 0, 0.5], ["Cr", "3b", 0, 0, 0.5], ["Se", "6c", 0, 0, 0.2456], ["Se", "18h", 0.1652, 0.8348, 0.087]], "relaxed_in": "r²SCAN+rVV10", "starting_structure": "a calculated one from the Alexandria database"}, "ground_state": {"method": "r²SCAN+rVV10", "program": "dft", "energy_above_hull_meV_per_atom": 3}, "notes_on_the_results": {"notes": ["By their coarse meshes of k-points, the list's energies can be several meV off.", "The magnetic order is undecided, since the lowest states are too close to rank with confidence. One of them has opposed spins and no net moment, and the values are for another.", "This is the lowest state found from 16 collinear starts. The list's distances and energies, per Mn or Cr atom, are from rougher runs with fewer k-points, on the structure relaxed from parallel spins. With the two compared states relaxed and with the full k-points, the best other state lies 3.3 meV per Mn or Cr atom higher. The list leaves out further states, from +26 up.", "It isn't a half-metal: the minority spin has a gap of 0.41 eV, but the Fermi level lies 0.27 eV below it."]}}